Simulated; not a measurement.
{"film": "Ru", "face": "Ru(0001)", "precursor": "Ru(Me-amd)2(CO)2", "co_reactants": ["N2H4"], "abbreviations": {"HMe-amd": "N,N'-dimethylacetamidine, C4H10N2", "Me-amd": "N,N'-dimethylacetamidinate, C4H9N2"}, "about": "A calculated cycle of thermal atomic layer deposition (ALD), in growth on one face of the film itself, so it says nothing of nucleation on another material. Its values are calculated, and use a measurement only where they say so. The precursor and the process may never have been tried, and volatility wasn't calculated. * marks an adsorbed species, (g) a gas and (s) a solid. Formulas show which atoms are joined, and no multiple bonds.", "caveat": "In rev-vdW-DF2's tests of this slab with Cl, CO and an adatom, a finer k-mesh than the energies' moved an energy of adsorption by up to 0.01 eV (0.5%), a wider cell (where the site was the same) by 0.01 eV (0.6%), and more held layers by 0.07 eV (3.3%), where the percentages are of those energies' mean size.", "series": ["Thermal ALD on Ru(0001) with N2H4, in which the metal's precursor changes", "Thermal ALD on Ru(0001) from Ru(Me-amd)2(CO)2, in which the co-reactant changes", "Thermal ALD from Ru(Me-amd)2(CO)2 and N2H4, in which the film or its face changes"], "conditions": "Ru(Me-amd)2(CO)2 at 10 Pa for 2 s, then N2H4 at 100 Pa for 10 s, each followed by 5 s in vacuum.", "method": {"slab": "The slab was cut from the crystal at rev-vdW-DF2's lattice (a = 2.711, c = 4.276 Å), and is 6.4 Å thick, with its lowest 50% of atoms held.", "dft": "Plane-wave PAW DFT in our DFT code. Each adsorbed fragment and each step was calculated alone on a slab about 11 to 14 Å wide. Learned potentials proposed poses and paths, and rev-vdW-DF2 gave the structures and the adsorbates' harmonic vibrations. r²SCAN+rVV10, optB88-vdW and RPBE are single points on those. optB88-vdW is close kin to rev-vdW-DF2, so their agreement shows little. RPBE has no dispersion, and can leave a molecule unbound on those structures, which acts as a false barrier to its landing, so its kinetics means little for bulky precursors.", "network": "The steps were listed by rule: the loss of each ligand, the scissions of small fragments, chosen transfers of H and of ligands, and the ways to volatile products. A step outside that list may be faster. A metal complex or silane that any of our cycles doses is taken only in the pose in which it lands, even where a step makes it on the face. Some have a form that is lower by 0.2 to about 2 eV, so such a step can be far too slow. A larger ligand breaks down only by the one or two routes that a rough search with the learned potential PET-MAD found easiest, and takes H in one order. That choice matters: for one Ru precursor, adding other cycles' carbon fragments cut the growth 7 to 600 times, and the precursor's own deposition thousands of times.", "rates": "Harmonic transition-state theory, on the adsorbates' own modes less a saddle's lowest, with those under 50 cm⁻¹ raised to that, and ideal gases with their full entropy. There's no tunnelling, and equivalent paths count once. Diffusion and a molecule's landing in its adsorbed state are assumed to have no barrier. An atom joins or leaves a solid, with no barrier, as a bare adatom. On a flat face a lone one usually lies well above the solid, so the last ligand may leave more easily at a real step or island. A metal atom can also do so with one of the face's O, as at a kink, and in a further run with one halogen. Either can give etching, which may or may not be real. Where DFT's layers of a compound film's own elements, or of Al or Zn, gather into islands, atoms also pass straight between those and the solids, which can speed etching as well as growth, though a step's values are a lone adatom's. Other atoms first have to leave theirs.", "simulation": "Our own mean-field rate equations, with 15 sites a nm² and nothing fitted to measurements, ran from the clean face for up to 100 cycles. Residues can go on building up for thousands, so even a growth that isn't marked as still changing may later fall, or stop. By-products never return, one with a metal, Si or B but no C or H leaves no faster than its vapour pressure in that functional allows (where it isn't also a reactant, and the calculated solids and 100 Pa of O2 can make it up; RPBE's is often many powers of ten above the others', and can give false etching), and the face keeps its structure. In a cycle, residues stay on top and block the face, and a solid that their chemical potentials favour is only noted. The precursor was also run by itself, on the steps that all its cycles on this face share, and once more with its metal's carbides, nitrides, oxides and phosphides free to grow and one atomic layer of the film within reach. Any carbon of its own can also become graphite, with no barrier, in a third such run, and in no other. In those three its own O, and its N except on a nitride, are crowded as its other fragments are. No other solid has a surface of its own, so the model can miss the growth of an oxide that ends a real window. The cycles ended sooner only where they repeated exactly, or were very slow to integrate. Any others are marked as still changing if their deposit varied by over 5% plus 0.005 atoms a nm² in the last 30, unless they swing. A swing's mean can depend on the time steps. Bare foreign adatoms that are under 1e-20 a site name no solid, unless the face also holds islands of them, or bare carbon chains.", "crowding": "A fragment's binding weakens as in DFT's layers of it, or of one with the same two or more atoms other than H, and steeply beyond the densest, which a small cell can make too sharp for a large ligand. Any other, and NH3, is raised by the layer's spreading pressure times its van der Waals footprint, and if it's volatile by at most its binding. Any attraction in DFT's layers is left out, unless single atoms gather into islands. A gas with a calculated vapour pressure counts as volatile above 1e-4 Pa, a sharp switch that can itself start or stop the growth. Only this cycle's own layers lend their curves, so another cycle on this face may crowd the same fragment differently. A molecule that may lie on top of the layer takes almost no room, so one that evaporates slowly can pile up past a layer. A metal complex's saddle is raised as its reactants are, and any other by the mean of its two sides. There are no hydrogen bonds between unlike species, so NH3 and H2O are hindered too much. In 5678 of our rev-vdW-DF2 calculations of a fragment or a saddle in a layer of another, made after this rule was chosen, the mean rise was 0.52 eV, and 0.80 eV by this rule, whose mean error was 0.50 eV (77% of the rises' mean size). 40% of those layers were of O, CO, Cl or F, and 75% on pure metals. A full layer can jam, since a step's products need their whole size in it, which can give a false lack of growth. Growth can be very sensitive to those sizes: making one residue 7% smaller cut one cycle's a hundredfold, and giving fragments that differ only in H their own sizes, in place of one, moved some onsets by over 200 K, in several functionals alike. The model also assumes that H crowds only H, that bare metal atoms crowd only each other, that a co-reactant's own O, N, halogen, Si, B, Al or Zn species crowd only each other (but for O beside a halide or oxide precursor), and that all the rest crowd each other. In DFT's layers those groups do crowd each other. The assumption stands in for a real layer's defects and for reactions on top of it, so the groups' amounts can add up to more than a real face holds. One further run has a single group. Where a layer was calculated in two cells, and its lone fragment binds more strongly in the wider one than in the narrower, that gain counts as part of the crowding here, also for the fragments that take its curve, and so isn't in the printed steps."}, "checks_against_measurements": ["This model missed our pass mark against published processes (70% of each outcome right, and temperatures within 50 K, better than guessing their median and 75% in order). So did an earlier version, whose cases guided its changes. It ran at its own doses, on flat faces, and is fitted to no case, but wasn't built blind to any. Growth counted, self-limited or not, at any temperature that the paper tried, unless one foreign solid stayed favoured. The figures are rev-vdW-DF2's. Its new cases are too few for a pass. Of 6 processes that grew the metal, it grew it in 3, but all of those are just old cases with one more dose. In 6 that grew an oxide or a nitride, it grew no metal, but nothing else either. For 7 precursors, its temperatures of decomposition were a mean 219 K from the published ones (42% of the absolute temperature; +162 K with its sign), or 120 K (23%; +40 K) if their carbon can become graphite, against 85 K for guessing their median. Many of the published ones are only upper bounds, and one is disputed. On the old cases, which are no test of the changes, it grew the metal in 19 of the 24 that did (RPBE in 4, and rev-vdW-DF2 in 2 if every adsorbate crowds every other), and wrongly in 3 of the 11 that didn't. It was off by 78 K (16%; +58 K) in 18 lowest reported temperatures of growth, against 47 K for guessing, and by 267 K (50%; +255 K) in 8 of decomposition, or 126 K (24%; +37 K) with graphite, against 86 K. Temperatures outside 50 to 650 °C count as those ends, and without graphite 9 of the 15 precursors didn't decompose below 650 °C. Most of the processes that grew the metal burn the ligands of Ru, Rh or Ir, and none confirms the model's growth from a chloride, or of a silicide or an aluminide.", "Against the tabulated enthalpies of 26 whole reactions of 12 precursors (halides, carbonyls and RuO₄), for each molecule of precursor, the mean absolute error was 1.57 eV (47% of the mean size) in rev-vdW-DF2, 1.59 (47%) in r²SCAN+rVV10, 1.94 (57%) in optB88-vdW and 1.76 (52%) in RPBE. Every one was too far uphill in every method, so the methods' spread doesn't show this error. VASP repeated three of them in all but RPBE, and was a further 0.05 to 0.36 eV uphill (2% to 13% of the error). In rev-vdW-DF2, 93 differences between them of over 0.3 eV (5.1 on average) were 15% off, and 95% had the right sign. So rev-vdW-DF2 missed our pass mark (0.5 eV and 15%). For 3 that burn two precursors' ligands, the mean absolute error was 5.53 eV (8.9% of the mean size) in rev-vdW-DF2, 4.46 (7.1%) in r²SCAN+rVV10, 5.67 (9.1%) in optB88-vdW and 4.88 (7.8%) in RPBE. So rev-vdW-DF2 missed our pass mark (the same).", "Against 15 barriers of small molecules on Ru, Rh, Ir and NiAl, derived from measurements (three are those of functionals that match molecular beams, one of them RPBE), the mean absolute error was 0.41 eV (46% of the mean size) in rev-vdW-DF2, 0.50 (55%) in r²SCAN+rVV10, 0.35 (39%) in optB88-vdW and 0.16 (18%) in RPBE. On average rev-vdW-DF2 put the 7 from the gas 0.56 eV (77%) too low, the 5 splittings on the surface 0.29 eV (31%) too low and the 3 recombinations 0.28 eV (22%) too high. In rev-vdW-DF2, 29 differences between them of over 0.2 eV (0.87 on average) were 58% off, and 86% had the right sign. So rev-vdW-DF2 missed our pass mark (0.2 eV and 25%, with differences under 50% off and 85% right in sign). RPBE met it. Trends between faces are barely tested. No measured case had a halogen, a precursor or a large ligand, or was on Mo or a silicide.", "Against 9 binding energies of H, O and small molecules on Ru, Rh and Ir, derived from measurements, the mean absolute error was 0.33 eV (29% of the mean size) in rev-vdW-DF2, 0.49 (43%) in r²SCAN+rVV10, 0.33 (29%) in optB88-vdW and 0.29 (25%) in RPBE. In rev-vdW-DF2, all of them were too strong. RPBE's error is mostly that of NH₃ and two alkanes, which it binds too weakly or not at all. In rev-vdW-DF2, 7 differences between them of over 0.2 eV (0.61 on average) were 25% off, and 100% had the right sign. So rev-vdW-DF2 missed our pass mark (0.2 eV and 25%, with differences under 50% off and 85% right in sign). Trends between faces are barely tested. No measured case had a halogen, a precursor or a large ligand, or was on Mo or a compound."], "this_network": {"fragments": 88, "steps": {"with a saddle": 144, "with no saddle on their lowest proposed path": 3, "with an estimated top": 1}, "layers": 17}, "how_steps_are_given": "Each functional's list is the reaction energy and the barrier (electronic, in eV), and log10 of the rate constant per second at 200, 300 and 400 °C. All are for the bare face, and count from reactants that lie apart, so crowding changes them. A rate is the constant times each reactant's coverage, and a landing's is for one site at its dose's pressure. The bonds and the prefactor are rev-vdW-DF2's, and the prefactor goes with the electronic barrier at 300 °C. The lists of fastest steps rank only scissions, chosen transfers and desorption, and not additions or most other reverse steps, which may be faster.", "cycle": {"simulation": "rev-vdW-DF2's at 300 °C", "outcome": "self-limited growth", "its last cycle's balance for each Ru atom, to two figures, without traces but with side reactions, which an endless supply of gas can make huge": "Ru(Me-amd)2(CO)2(g) + 4 N2H4(g) → Ru(s) + 0.28 NHNH(g) + 8 HCN(g) + 2 CO(g) + 13 H2(g) + 1.8 N2(g)", "route": "One closed route along that cycle's net flows, for one unit of Ru. Others run beside it, so its net reaction needn't be the balance.", "net": {"reaction": "Ru(Me-amd)2(CO)2(g) + 2 N2H4(g) → Ru(s) + 8 HCN(g) + 2 CO(g) + 9 H2(g)", "electronic energy, and free energy at 200, 300 and 400 °C with each gas at 1 bar, in eV": {"rev-vdW-DF2": [14.25, 0.98, -1.23, -3.46], "r²SCAN+rVV10": [15.8, 2.54, 0.33, -1.9], "optB88-vdW": [13.59, 0.33, -1.88, -4.11], "RPBE": [11.77, -1.49, -3.71, -5.93]}, "agreement": "The functionals disagree on the sign at 300 °C, where they differ by up to 4.04 eV, or 226% of its mean size.", "by_other_methods": {"about": "Enthalpy at 298 K, partly from measurement. The gases and the solid's free atoms are in each method, in Gaussians, with rev-vdW-DF2's vibrations. The atoms condense by their elements' measured enthalpies of sublimation (CRC Handbook, 2000), and a compound forms from its elements in rev-vdW-DF2. It has no spin–orbit coupling, whose lowering of a heavy atom would put deposition further downhill. No rate or simulation uses it. Against the tabulated enthalpies of 12 reductions of gaseous halides and oxides by H₂, the mean absolute error was 0.46 eV (20% of the mean size) in ωB97M-V, 0.55 (23%) in ωB97M(2) and 0.35 (15%) in CCSD(T). So ωB97M-V missed our pass mark (0.5 eV and 15%). On the 26 reactions by which the slabs' methods were checked, the mean absolute error was 0.72 eV (21% of the mean size) in ωB97M-V, 0.85 (25%) in ωB97M(2) and 0.32 (9.4%) in CCSD(T). On the 3 that burn ligands, the mean absolute error was 1.68 eV (2.7% of the mean size) in ωB97M-V, 1.68 (2.7%) in ωB97M(2) and 0.32 (2.1%) in CCSD(T) (on the 1 that gave a value). No scored case had Rh or Ir.", "enthalpy_at_25_°C_eV": {"CCSD(T)": 9.28, "ωB97M-V": 10.04, "ωB97M(2)": 10.09}}}, "doses": [{"dose": "Ru(Me-amd)2(CO)2", "sum": "Ru(Me-amd)2(CO)2(g) → Ru(s) + 4 HCN(g) + 2 CO(g) + 6 H2(g) + 2 CHC*", "steps": [{"step": "Ru(Me-amd)2(CO)2(g) → Ru(Me-amd)2(CO)2*", "rev-vdW-DF2": [-4.72, 0.0, 3.6, 3.6, 3.6], "r²SCAN+rVV10": [-5.53, 0.0, 3.6, 3.6, 3.6], "optB88-vdW": [-4.61, 0.0, 3.6, 3.6, 3.6], "RPBE": [-0.78, 0.0, 0.0, -1.4, -2.3]}, {"step": "Ru(Me-amd)2(CO)2* → Ru(Me-amd)(CO)2* + Me-amd*", "note": "Its top is the highest of several saddles.", "rev-vdW-DF2": [-0.67, 0.33, 10.3, 10.9, 11.4], "r²SCAN+rVV10": [-0.61, 0.4, 9.6, 10.3, 10.9], "optB88-vdW": [-0.58, 0.22, 11.4, 11.9, 12.2], "RPBE": [-0.78, 0.0, 13.0, 13.1, 13.1], "bonds_at_the_saddle": "Ru–N 2.71 Å", "log10_prefactor": 13.8}, {"step": "Ru(Me-amd)(CO)2* → Ru(Me-amd)(CO)* + CO*", "rev-vdW-DF2": [0.04, 0.51, 7.8, 8.8, 9.5], "r²SCAN+rVV10": [0.01, 0.49, 8.0, 9.0, 9.6], "optB88-vdW": [-0.08, 0.45, 8.4, 9.3, 9.9], "RPBE": [-0.53, 0.31, 9.9, 10.5, 10.9], "bonds_at_the_saddle": "Ru–O 2.88 Å", "log10_prefactor": 13.2}, {"step": "Ru(Me-amd)(CO)* → Ru(CO)* + Me-amd*", "rev-vdW-DF2": [0.25, 0.49, 8.0, 8.9, 9.6], "r²SCAN+rVV10": [0.22, 0.5, 7.9, 8.8, 9.4], "optB88-vdW": [0.31, 0.5, 8.0, 8.9, 9.5], "RPBE": [0.23, 0.44, 8.6, 9.4, 9.9], "bonds_at_the_saddle": "Ru–N 3.60 Å", "log10_prefactor": 13.2}, {"step": "Me-amd* → CH3NC(CH3)NCH2* + H*", "times": "2", "rev-vdW-DF2": [-0.42, 0.44, 10.0, 10.6, 11.1], "r²SCAN+rVV10": [-0.42, 0.48, 9.7, 10.3, 10.8], "optB88-vdW": [-0.33, 0.54, 9.0, 9.8, 10.4], "RPBE": [-0.32, 0.51, 9.3, 10.0, 10.5], "bonds_at_the_saddle": "C–H 1.50 Å", "log10_prefactor": 14.5}, {"step": "CH3NC(CH3)NCH2* → CH3NC(CH3)NCH* + H*", "times": "2", "rev-vdW-DF2": [-0.17, 0.47, 9.4, 10.0, 10.5], "r²SCAN+rVV10": [-0.23, 0.43, 9.7, 10.3, 10.8], "optB88-vdW": [-0.07, 0.56, 8.4, 9.2, 9.8], "RPBE": [-0.11, 0.51, 8.9, 9.7, 10.2], "bonds_at_the_saddle": "C–H 1.53 Å", "log10_prefactor": 14.1}, {"step": "CH3NC(CH3)NCH* → CH3NC(CH3)NC* + H*", "times": "2", "rev-vdW-DF2": [-0.12, 0.59, 8.0, 8.8, 9.5], "r²SCAN+rVV10": [-0.23, 0.51, 8.7, 9.5, 10.0], "optB88-vdW": [-0.08, 0.63, 7.4, 8.4, 9.1], "RPBE": [-0.24, 0.55, 8.4, 9.2, 9.7], "bonds_at_the_saddle": "C–H 1.45 Å", "log10_prefactor": 14.0}, {"step": "CH3NC(CH3)NC* → CH2NC(CH3)NC* + H*", "times": "2", "rev-vdW-DF2": [-0.36, 0.4, 10.1, 10.6, 10.9], "r²SCAN+rVV10": [-0.37, 0.43, 9.8, 10.3, 10.7], "optB88-vdW": [-0.26, 0.5, 9.0, 9.7, 10.2], "RPBE": [-0.19, 0.55, 8.5, 9.3, 9.8], "bonds_at_the_saddle": "C–H 1.55 Å", "log10_prefactor": 14.1}, {"step": "CH2NC(CH3)NC* → CHNC(CH3)NC* + H*", "times": "2", "rev-vdW-DF2": [-0.36, 0.27, 11.5, 11.8, 12.0], "r²SCAN+rVV10": [-0.37, 0.27, 11.5, 11.8, 12.0], "optB88-vdW": [-0.26, 0.36, 10.5, 10.9, 11.3], "RPBE": [-0.25, 0.36, 10.5, 11.0, 11.3], "bonds_at_the_saddle": "C–H 1.59 Å", "log10_prefactor": 14.1}, {"step": "CHNC(CH3)NC* → CNC(CH3)NC* + H*", "times": "2", "rev-vdW-DF2": [-0.25, 0.38, 10.2, 10.7, 11.0], "r²SCAN+rVV10": [-0.33, 0.17, 12.4, 12.5, 12.6], "optB88-vdW": [-0.22, 0.47, 9.2, 9.8, 10.3], "RPBE": [-0.37, 0.57, 8.1, 8.9, 9.6], "bonds_at_the_saddle": "C–H 1.50 Å", "log10_prefactor": 14.0}, {"step": "CNC(CH3)NC* → CNC(CH2)NC* + H*", "times": "2", "rev-vdW-DF2": [0.04, 0.83, 4.1, 5.4, 6.3], "r²SCAN+rVV10": [-0.16, 0.68, 5.8, 6.7, 7.5], "optB88-vdW": [0.24, 1.04, 2.0, 3.6, 4.8], "RPBE": [0.69, 1.44, -2.3, 0.1, 1.8], "bonds_at_the_saddle": "C–H 1.53 Å", "log10_prefactor": 12.7}, {"step": "CNC(CH2)NC* → CH2CNC* + CN*", "times": "2", "rev-vdW-DF2": [0.17, 1.08, 2.7, 4.6, 6.0], "r²SCAN+rVV10": [0.11, 1.14, 2.1, 4.1, 5.6], "optB88-vdW": [0.14, 1.07, 2.8, 4.7, 6.1], "RPBE": [0.07, 1.06, 2.9, 4.8, 6.2], "bonds_at_the_saddle": "N–C 2.01 Å", "log10_prefactor": 14.1}, {"step": "CH2CNC* → CH2C* + CN*", "times": "2", "rev-vdW-DF2": [-0.73, 0.45, 9.0, 9.8, 10.4], "r²SCAN+rVV10": [-0.88, 0.46, 8.9, 9.7, 10.3], "optB88-vdW": [-0.78, 0.44, 9.1, 9.9, 10.4], "RPBE": [-0.82, 0.43, 9.2, 10.0, 10.5], "bonds_at_the_saddle": "N–C 1.83 Å", "log10_prefactor": 13.8}, {"step": "Ru(CO)* → Ru* + CO*", "rev-vdW-DF2": [-0.19, 0.27, 10.0, 10.5, 10.9], "r²SCAN+rVV10": [-0.21, 0.27, 9.9, 10.5, 10.8], "optB88-vdW": [-0.22, 0.26, 10.1, 10.5, 10.9], "RPBE": [-0.22, 0.31, 9.6, 10.2, 10.6], "bonds_at_the_saddle": "Ru–C 2.84 Å", "log10_prefactor": 12.9}, {"step": "CH2C* → CHC* + H*", "times": "2", "rev-vdW-DF2": [-0.1, 0.81, 6.2, 7.5, 8.4], "r²SCAN+rVV10": [-0.18, 0.77, 6.6, 7.8, 8.7], "optB88-vdW": [0.03, 0.94, 4.8, 6.3, 7.4], "RPBE": [0.05, 0.93, 4.9, 6.4, 7.4], "bonds_at_the_saddle": "C–H 1.48 Å", "log10_prefactor": 14.6}, {"step": "CN* + H* → HCN*", "times": "4", "rev-vdW-DF2": [0.1, 0.85, 4.3, 5.9, 7.0], "r²SCAN+rVV10": [0.2, 0.9, 3.7, 5.4, 6.6], "optB88-vdW": [0.11, 0.86, 4.2, 5.8, 6.9], "RPBE": [0.16, 0.84, 4.4, 6.0, 7.1], "bonds_at_the_saddle": "C–H 1.47 Å", "log10_prefactor": 13.4}, {"step": "HCN* → HCN(g)", "times": "4", "rev-vdW-DF2": [2.05, 2.05, -4.6, -0.9, 1.7], "r²SCAN+rVV10": [2.3, 2.3, -7.3, -3.1, -0.2], "optB88-vdW": [1.86, 1.86, -2.7, 0.7, 3.1], "RPBE": [1.21, 1.21, 4.3, 6.4, 8.0], "log10_prefactor": 17.1}, {"step": "CO* → CO(g)", "times": "2", "rev-vdW-DF2": [2.03, 2.03, -5.3, -1.7, 0.8], "r²SCAN+rVV10": [2.22, 2.22, -7.3, -3.4, -0.6], "optB88-vdW": [1.99, 1.99, -4.8, -1.3, 1.1], "RPBE": [1.65, 1.65, -1.2, 1.7, 3.7], "log10_prefactor": 16.2}, {"step": "2 H* → H2*, with no saddle by assumption", "times": "6", "note": "Many starts of H2* fell apart as they relaxed on the learned potential PET-MAD, so the simulation lets it split and rejoin with no saddle, beside any path that has one. DFT didn't test that.", "reaction_energy_eV": {"rev-vdW-DF2": 0.71, "r²SCAN+rVV10": 0.77, "optB88-vdW": 0.67, "RPBE": 0.66}}, {"step": "H2* → H2(g)", "times": "6", "rev-vdW-DF2": [0.52, 0.52, 9.1, 9.9, 10.5], "r²SCAN+rVV10": [0.69, 0.69, 7.3, 8.5, 9.3], "optB88-vdW": [0.44, 0.44, 9.9, 10.6, 11.1], "RPBE": [0.28, 0.28, 11.6, 12.0, 12.3], "log10_prefactor": 14.5}, {"step": "Ru* → Ru(s)", "reaction_energy_eV": {"rev-vdW-DF2": -1.34, "r²SCAN+rVV10": -1.37, "optB88-vdW": -1.26, "RPBE": -1.24}}]}, {"dose": "N2H4", "sum": "2 N2H4(g) + 2 CHC* → 4 HCN(g) + 3 H2(g)", "steps": [{"step": "N2H4(g) → N2H4*", "times": "2", "rev-vdW-DF2": [-1.74, 0.0, 5.2, 5.1, 5.1], "r²SCAN+rVV10": [-1.91, 0.0, 5.2, 5.1, 5.1], "optB88-vdW": [-1.68, 0.0, 5.2, 5.1, 5.1], "RPBE": [-0.78, 0.0, 5.2, 5.1, 5.1]}, {"step": "N2H4* → 2 NH2*", "times": "2", "rev-vdW-DF2": [-1.65, 0.31, 10.5, 11.0, 11.3], "r²SCAN+rVV10": [-1.76, 0.4, 9.5, 10.2, 10.6], "optB88-vdW": [-1.67, 0.26, 11.0, 11.4, 11.7], "RPBE": [-1.59, 0.29, 10.7, 11.1, 11.4], "bonds_at_the_saddle": "N–N 1.89 Å", "log10_prefactor": 13.7}, {"step": "NH2* → NH* + H*", "times": "4", "rev-vdW-DF2": [-0.68, 0.69, 7.2, 8.2, 9.0], "r²SCAN+rVV10": [-0.77, 0.69, 7.2, 8.2, 9.0], "optB88-vdW": [-0.62, 0.75, 6.6, 7.7, 8.5], "RPBE": [-0.55, 0.79, 6.1, 7.3, 8.2], "bonds_at_the_saddle": "N–H 1.36 Å", "log10_prefactor": 14.3}, {"step": "NH* → H* + N*", "times": "4", "rev-vdW-DF2": [-0.18, 1.07, 3.3, 5.1, 6.3], "r²SCAN+rVV10": [-0.25, 1.1, 3.0, 4.8, 6.1], "optB88-vdW": [-0.13, 1.12, 2.9, 4.7, 6.0], "RPBE": [-0.15, 1.09, 3.2, 5.0, 6.2], "bonds_at_the_saddle": "N–H 1.44 Å", "log10_prefactor": 14.5}, {"step": "CHC* + H* → C2H2*", "times": "2", "rev-vdW-DF2": [0.07, 0.75, 5.4, 6.8, 7.8], "r²SCAN+rVV10": [0.15, 0.8, 4.9, 6.4, 7.5], "optB88-vdW": [0.02, 0.75, 5.4, 6.9, 7.8], "RPBE": [0.01, 0.74, 5.5, 6.9, 7.9], "bonds_at_the_saddle": "C–H 1.59 Å", "log10_prefactor": 13.4}, {"step": "C2H2* → 2 CH*", "times": "2", "rev-vdW-DF2": [-0.42, 0.8, 4.8, 6.2, 7.2], "r²SCAN+rVV10": [-0.53, 0.82, 4.5, 6.0, 7.0], "optB88-vdW": [-0.45, 0.78, 5.0, 6.3, 7.3], "RPBE": [-0.38, 0.79, 4.9, 6.3, 7.3], "bonds_at_the_saddle": "C–C 2.09 Å", "log10_prefactor": 13.2}, {"step": "CH* + N* → HCN*", "times": "4", "rev-vdW-DF2": [1.1, 1.74, -5.2, -1.9, 0.4], "r²SCAN+rVV10": [1.22, 1.9, -6.9, -3.3, -0.8], "optB88-vdW": [1.12, 1.76, -5.4, -2.1, 0.2], "RPBE": [1.07, 1.7, -4.8, -1.6, 0.6], "bonds_at_the_saddle": "C–N 1.88 Å", "log10_prefactor": 13.4}, {"step": "HCN* → HCN(g)", "times": "4", "values": "as above"}, {"step": "2 H* → H2*, with no saddle by assumption", "times": "3", "values": "as above"}, {"step": "H2* → H2(g)", "times": "3", "values": "as above"}]}]}, "competing_reactions": {"fastest_steps_of_each_reactant_and_ligand": {"Ru(Me-amd)2(CO)2*": [{"step": "Ru(Me-amd)2(CO)2* → Ru(Me-amd)(CO)2* + Me-amd*", "values": "as above"}, {"step": "Ru(Me-amd)2(CO)2* → Ru(Me-amd)2(CO)* + CO*", "rev-vdW-DF2": [-0.34, 0.25, 10.2, 10.6, 10.9], "r²SCAN+rVV10": [-0.25, 0.33, 9.3, 9.9, 10.3], "optB88-vdW": [-0.28, 0.25, 10.2, 10.6, 10.9], "RPBE": [-0.29, 0.36, 9.1, 9.7, 10.1], "bonds_at_the_saddle": "Ru–C 2.19 Å", "log10_prefactor": 12.8}, {"step": "Ru(Me-amd)2(CO)2* → Ru(CH3NC(CH3)NCH2)(Me-amd)(CO)2* + H*", "rev-vdW-DF2": [-0.48, 0.41, 9.9, 10.5, 10.9], "r²SCAN+rVV10": [-0.49, 0.45, 9.4, 10.1, 10.6], "optB88-vdW": [-0.4, 0.49, 9.0, 9.7, 10.3], "RPBE": [-0.42, 0.46, 9.3, 10.0, 10.5], "bonds_at_the_saddle": "C–H 1.45 Å", "log10_prefactor": 14.1}, {"step": "Ru(Me-amd)2(CO)2* → Ru(Me-amd)2(CO)2(g)", "rev-vdW-DF2": [4.72, 4.72, -25.3, -16.6, -10.4], "r²SCAN+rVV10": [5.53, 5.53, -33.9, -23.7, -16.5], "optB88-vdW": [4.61, 4.61, -24.2, -15.6, -9.6], "RPBE": [0.78, 0.78, 13.0, 13.1, 13.1], "log10_prefactor": 24.9}], "N2H4*": [{"step": "N2H4* → 2 NH2*", "values": "as above"}, {"step": "Me-amd* + N2H4* → HMe-amd* + NH2NH*", "rev-vdW-DF2": [-0.39, 0.53, 7.2, 8.0, 8.5], "r²SCAN+rVV10": [-0.41, 0.57, 6.7, 7.5, 8.1], "optB88-vdW": [-0.33, 0.57, 6.8, 7.6, 8.2], "RPBE": [-0.19, 0.78, 4.5, 5.7, 6.6], "bonds_at_the_saddle": "N–H 1.25 Å, N–H 1.33 Å", "log10_prefactor": 12.6}, {"step": "N2H4* → NH2NH* + H*", "rev-vdW-DF2": [-0.74, 0.86, 6.3, 7.6, 8.4], "r²SCAN+rVV10": [-0.81, 0.93, 5.6, 7.0, 7.9], "optB88-vdW": [-0.68, 0.9, 5.9, 7.2, 8.2], "RPBE": [-0.61, 0.92, 5.7, 7.1, 8.0], "bonds_at_the_saddle": "N–H 1.53 Å", "log10_prefactor": 15.1}, {"step": "N2H4* → N2H4(g)", "rev-vdW-DF2": [1.74, 1.74, -0.6, 2.4, 4.5], "r²SCAN+rVV10": [1.91, 1.91, -2.5, 0.9, 3.2], "optB88-vdW": [1.68, 1.68, 0.0, 2.9, 5.0], "RPBE": [0.78, 0.78, 9.5, 10.8, 11.7], "log10_prefactor": 17.7}], "Me-amd*": [{"step": "Me-amd* → CH3NC(CH3)NCH2* + H*", "values": "as above"}, {"step": "Me-amd* + N2H4* → HMe-amd* + NH2NH*", "values": "as above"}], "CO*": [{"step": "CO* → CO(g)", "values": "as above"}, {"step": "CO* → C* + O*", "rev-vdW-DF2": [-0.25, 2.03, -8.7, -5.1, -2.5], "r²SCAN+rVV10": [-0.44, 2.07, -9.1, -5.4, -2.8], "optB88-vdW": [-0.18, 2.13, -9.8, -5.9, -3.2], "RPBE": [0.21, 2.42, -12.9, -8.5, -5.4], "bonds_at_the_saddle": "C–O 1.77 Å", "log10_prefactor": 12.8}]}, "the_precursor_alone": {"about": "One dose and purge of the precursor on the clean face at 400 °C, in rev-vdW-DF2's simulation.", "gases_given_off_less_taken_up_per_nm2": {"H2(g)": 21, "HCN(g)": 12, "CO(g)": 6.1, "Ru(Me-amd)2(CO)2(g)": -3.0, "C2H2(g)": 0.016}, "left_on_each_nm2": {"C2*": 5.8, "C*": 0.15, "CHC*": 0.15, "CH*": 0.098}, "one_of_its_routes": "Ru(Me-amd)2(CO)2(g) → Ru(s) + 4 HCN(g) + 2 CO(g) + 7 H2(g) + 2 C2*", "steps": [{"step": "Ru(Me-amd)2(CO)2(g) → Ru(Me-amd)2(CO)2*", "values": "as above"}, {"step": "Ru(Me-amd)2(CO)2* → Ru(Me-amd)(CO)2* + Me-amd*", "values": "as above"}, {"step": "Ru(Me-amd)(CO)2* → Ru(Me-amd)(CO)* + CO*", "values": "as above"}, {"step": "Ru(Me-amd)(CO)* → Ru(CO)* + Me-amd*", "values": "as above"}, {"step": "Me-amd* → CH3NC(CH3)NCH2* + H*", "times": "2", "values": "as above"}, {"step": "CH3NC(CH3)NCH2* → CH3NC(CH3)NCH* + H*", "times": "2", "values": "as above"}, {"step": "CH3NC(CH3)NCH* → CH3NC(CH3)NC* + H*", "times": "2", "values": "as above"}, {"step": "CH3NC(CH3)NC* → CH2NC(CH3)NC* + H*", "times": "2", "values": "as above"}, {"step": "CH2NC(CH3)NC* → CHNC(CH3)NC* + H*", "times": "2", "values": "as above"}, {"step": "CHNC(CH3)NC* → CNC(CH3)NC* + H*", "times": "2", "values": "as above"}, {"step": "CNC(CH3)NC* → CNC(CH2)NC* + H*", "times": "2", "values": "as above"}, {"step": "CNC(CH2)NC* → CH2CNC* + CN*", "times": "2", "values": "as above"}, {"step": "CH2CNC* → CH2C* + CN*", "times": "2", "values": "as above"}, {"step": "Ru(CO)* → Ru* + CO*", "values": "as above"}, {"step": "CH2C* → CHC* + H*", "times": "2", "values": "as above"}, {"step": "CHC* → C2* + H*", "times": "2", "rev-vdW-DF2": [0.48, 1.31, 0.7, 2.9, 4.5], "r²SCAN+rVV10": [0.42, 1.31, 0.7, 2.9, 4.5], "optB88-vdW": [0.52, 1.35, 0.3, 2.6, 4.2], "RPBE": [0.55, 1.37, 0.0, 2.4, 4.0], "bonds_at_the_saddle": "C–H 1.60 Å", "log10_prefactor": 14.4}, {"step": "CN* + H* → HCN*", "times": "4", "values": "as above"}, {"step": "HCN* → HCN(g)", "times": "4", "values": "as above"}, {"step": "CO* → CO(g)", "times": "2", "values": "as above"}, {"step": "2 H* → H2*, with no saddle by assumption", "times": "7", "values": "as above"}, {"step": "H2* → H2(g)", "times": "7", "values": "as above"}, {"step": "Ru* → Ru(s)", "values": "as above"}]}, "by_thermodynamics": {"about": "Each reactant's most favourable overall reaction by itself or with the film, whatever its rate, among the calculated solids and this network's gases, by rev-vdW-DF2's free energy at 300 °C.", "Ru(Me-amd)2(CO)2": {"reaction": "Ru(Me-amd)2(CO)2(g) → Ru(s) + 9/2 C(s) + CO2(g) + 2 N2(g) + 9/2 CH4(g)", "electronic energy, and free energy at 200, 300 and 400 °C with each gas at 1 bar, in eV": {"rev-vdW-DF2": [-3.36, -7.7, -8.5, -9.28], "r²SCAN+rVV10": [-3.4, -7.74, -8.54, -9.33], "optB88-vdW": [-3.38, -7.72, -8.52, -9.3], "RPBE": [-4.24, -8.58, -9.38, -10.17]}, "agreement": "The functionals agree on the sign at 300 °C, where they differ by up to 0.88 eV, or 10% of its mean size."}, "N2H4": {"reaction": "N2H4(g) → 2 H2(g) + N2(g)", "electronic energy, and free energy at 200, 300 and 400 °C with each gas at 1 bar, in eV": {"rev-vdW-DF2": [-0.21, -1.88, -2.13, -2.38], "r²SCAN+rVV10": [-0.06, -1.73, -1.98, -2.23], "optB88-vdW": [-0.34, -2.0, -2.25, -2.51], "RPBE": [-0.4, -2.07, -2.32, -2.57]}, "agreement": "The functionals agree on the sign at 300 °C, where they differ by up to 0.34 eV, or 16% of its mean size."}}, "decomposition_in_the_gas": {"method": "Single points in Gaussian bases in our DFT code, on PBE0-D3(BJ) structures, for the single steps that a search with the learned potential OrbMol-v2 found likeliest. Saddles have transition-state theory's rates, and bonds that break without one a ceiling, from rejoining at every collision. The rates are for 10 Pa of the vapour in 100 Pa of N2, and are forward ones alone, so less is lost where the products rejoin. Surfaces, chains and routes of several steps aren't counted, and can be far faster. Against 5 measured rates of silanes' and aluminium alkyls' eliminations at high pressure, the rates were off by a mean factor of 18.1 in ωB97M-V, 19.8 in PBE0-D3(BJ) and 86.0 in r²SCAN-D4. As free-energy barriers, in ωB97M-V, 8 differences between them of over 0.2 eV (0.68 on average) were 29% off, and 100% had the right sign. So ωB97M-V missed our pass mark (tenfold, with differences under 50% off and 85% right in sign). No transition metal's rate was checked, nor the slowing at low pressure. These rates aren't in the simulation.", "Ru(Me-amd)2(CO)2": {"fastest_at_400_°C": "Ru(Me-amd)2(CO)2 → Ru(Me-amd)2(CO) + CO", "log10 of a ceiling on the calculated channels' forward rate per second at 200, 300 and 400 °C": {"ωB97M-V": [0.5, 3.6, 5.7], "PBE0-D3(BJ)": [-1.7, 1.6, 4.0], "r²SCAN-D4": [-1.7, 2.1, 3.8], "ωB97M(2)": [-1.5, 2.0, 4.4], "CCSD(T)": [-0.5, 2.7, 5.0]}}, "N2H4": {"fastest_at_400_°C": "N2H4 → 2 NH2", "doubts": ["The total lacks N2H4 → NHNH + H2, which has no rate but may be faster."], "log10 of a ceiling on the calculated channels' forward rate per second at 200, 300 and 400 °C": {"ωB97M-V": [-16.7, -11.6, -8.0], "PBE0-D3(BJ)": [-16.1, -11.1, -7.6], "r²SCAN-D4": [-13.5, -9.0, -5.9], "ωB97M(2)": [-16.8, -11.7, -8.1], "CCSD(T)": [-15.6, -10.7, -7.3]}}}}, "simulated_growth": {"about": "Simulated every 25 °C. Growth is the metal's atoms a nm² in the last cycle, and counts from 0.15. It's unlimited, as in chemical vapour deposition, if it's over 30 or if a dose of the precursor by itself still deposits over a quarter as much after 200 to 1,900 s of it, on the shared steps, which lack any traps or routes that this cycle's add. That deposit may then still be changing, by tenfold or more. What one reactant deposits otherwise is named at about that share, and etching is a net loss of the metal. Such rates assume an endless supply of gas. Self-limited growth needn't be saturated, since the cycle may clear the residues that stop a reactant by itself. A window is where growth is self-limited, the metal's share of the deposit is within 9 at.% of the film's, the precursor doesn't go on depositing with its residues, and no foreign solid is named. One is named only if it's favoured at the end of every dose (in unlimited growth, of the precursor's), among the elements and the incomplete set of compounds, nearly all binary, that were calculated. The face also has to hold over one atom a nm² of each of its foreign elements, even if only in whole ligands, so a solid may be favoured within a window too. Of several, the one that gains most for each of its atoms is named, though another may be more stable. Wherever growth passed those tests as self-limited, up to five cycles were also run with the precursor's dose 100 times as long, and likewise with that of any co-reactant with Al or Zn. The precursor's part of a deposit is its metal, and that co-reactant's is all the rest. Unless that part was then under 4.5 atoms a nm², or under 7.5 times the usual growth, whole runs followed with the dose 10 and 100 times as long, and one that swings gives its mean. A rise from one length to the next is steep if each usual dose's length adds over 0.15 atoms a nm², and over a quarter of the usual growth. Growth doesn't count as self-limited where that part passes 45 atoms a nm² (80 for the precursor on a metal, with a co-reactant of Si or B, or with one of Al or Zn where the precursor alone deposits under 0.15) with or after a steep rise, even if it then levels off. Where the hundredfold dose gave under 45, but over 13.5 and over 22.5 times the usual growth, a dose 1,000 times as long was run too, which counts only if its own rise is steep. All those runs start from the clean face, which a longer dose can poison sooner, so a rise can be missed. The amounts are given up to 400 °C, and not for the further runs. All four functionals put every checked deposition from a halide, a carbonyl or RuO4 too far uphill, by about half of its enthalpy's mean size, so a lack of growth, or etching, may be false even where they agree.", "doubt": "As the precursor lands, a ligand already lets go of much of its hold on the metal, so its binding includes that, and its first barriers aren't those of the whole molecule. Whether a search finds such a form is partly chance, and can make similar precursors' binding differ by over 2 eV. The precursor's carbon has no sink in the model's main runs, so any that stays shuts the face, and limits the growth by assumption. A lack of deposition by the precursor alone, or a window's upper end, is therefore no sign that it's stable. In the other limit, if its carbon can also become graphite with no barrier, which may be too easy, the precursor alone first goes on depositing at 175 °C in rev-vdW-DF2. Only bare C atoms and chains become graphite, so any other fragments can jam the face, and delay that by over 100 K.", "rev-vdW-DF2": {"outcomes": {"50 to 125 °C": "no growth of Ru, with solid C favoured", "150 to 175 °C": "self-limited growth, with solid C favoured", "200 to 650 °C": "self-limited growth"}, "°C": [100, 150, 200, 250, 300, 350, 400], "Ru in a cycle": [0, 0.83, 2.4, 4.1, 4.1, 4.0, 3.8], "Ru from the precursor alone, with no sink for its carbon": [0, 0.017, 0, 0, 0, 0, 0], "Ru from the precursor alone, if its residues can form solids, and its carbon graphite, with no barrier": [0, 0.079, 0.54, 6.2, 36, 13, 52], "C left in broken ligands by its first dose": [12, 14, 12, 13, 13, 12, 12], "at_125_°C_where_the_cycles_give_no_growth": {"left_on_each_nm2": {"NH*": 7.5, "CNC(CH2)NC*": 2.9, "N*": 2.5, "H*": 1.0}, "most_limiting_step": "CNC(CH2)NC* → CH2CNC* + CN*, in the dose and purge of N2H4. Its barrier on the bare face is 1.08 eV. Made ten times faster both ways, it raises the growth a few cycles later from 0.021 to 0.1, the most of 34 tried that pile up no residue. Over the last 20 of 200 more cycles the mean growth is 0.12 with that haste, and 0.021 without."}}, "r²SCAN+rVV10": {"outcomes": {"50 to 150 °C": "no growth of Ru, with solid C favoured", "175 to 200 °C": "self-limited growth, with solid C favoured", "225 to 650 °C": "self-limited growth"}, "°C": [100, 150, 200, 250, 300, 350, 400], "Ru in a cycle": [0, 0.011, 1.4, 2.4, 4.0, 4.1, 4.0], "Ru from the precursor alone, with no sink for its carbon": [0, 0, 0.011, 0, 0, 0, 0], "Ru from the precursor alone, if its residues can form solids, and its carbon graphite, with no barrier": [0, 0, 0.25, 0.6, 3.6, 13, 56], "C left in broken ligands by its first dose": [12, 12, 15, 12, 13, 13, 12], "at_150_°C_where_the_cycles_give_no_growth": {"left_on_each_nm2": {"NH*": 9.9, "H*": 3.9, "CNC(CH2)NC*": 3.8, "N*": 0.95}, "most_limiting_step": "HCN* → HCN(g), in the dose and purge of Ru(Me-amd)2(CO)2. Its barrier on the bare face is 2.30 eV. Made ten times faster both ways, it raises the growth a few cycles later from 0.011 to 0.035, the most of 27 tried that pile up no residue. Over the last 20 of 200 more cycles the mean growth is 0.044 with that haste, and 0.011 without."}}, "optB88-vdW": {"outcomes": {"50 to 150 °C": "no growth of Ru, with solid C favoured", "175 °C": "self-limited growth, with solid C favoured", "200 to 650 °C": "self-limited growth"}, "°C": [100, 150, 200, 250, 300, 350, 400], "Ru in a cycle": [0, 0.1, 2.0, 3.9, 4.0, 4.0, 3.8], "Ru from the precursor alone, with no sink for its carbon": [0, 0.0065, 0, 0, 0, 0, 0], "Ru from the precursor alone, if its residues can form solids, and its carbon graphite, with no barrier": [0, 0.017, 0.71, 3.5, 60, 620, 3600], "C left in broken ligands by its first dose": [12, 15, 9.5, 13, 12, 12, 12], "at_150_°C_where_the_cycles_give_no_growth": {"left_on_each_nm2": {"N*": 6.0, "CNC(CH3)NC*": 2.9, "NH*": 2.7, "CNC(CH2)NC*": 0.62}, "most_limiting_step": "CNC(CH2)NC* → CH2CNC* + CN*, in the dose and purge of N2H4. Its barrier on the bare face is 1.07 eV. Made ten times faster both ways, it raises the growth a few cycles later from 0.1 to 0.81, the most of 32 tried that pile up no residue. Over the last 20 of 200 more cycles the mean growth is 0.81 with that haste, and 0.1 without."}}, "RPBE": {"outcomes": {"50 to 100 °C": "no growth of Ru", "125 to 225 °C": "no growth of Ru, with solid C favoured", "250 to 300 °C": "no growth of Ru", "325 °C": "self-limited growth", "350 to 650 °C": "no growth of Ru"}, "°C": [100, 150, 200, 250, 300, 350, 400], "Ru in a cycle": [0, 0, 0, 0.02, 0.093, 0.15, 0.069], "Ru from the precursor alone, with no sink for its carbon": [0, 0, 0, 0, 0, 0, 0], "Ru from the precursor alone, if its residues can form solids, and its carbon graphite, with no barrier": [0, 0, 0, 0, 0, 0, 0], "C left in broken ligands by its first dose": [3.2, 3.2, 2.6, 2.3, 1.2, 0.72, 0.45], "at_300_°C_where_the_cycles_give_no_growth": {"left_on_each_nm2": {"N*": 6.3, "CN*": 0.44, "C*": 0.35}, "most_limiting_step": "C* + N* → CN*, in the dose and purge of N2H4. Its barrier on the bare face is 2.24 eV. Made ten times faster both ways, it raises the growth a few cycles later from 0.093 to 0.15, the most of 30 tried that pile up no residue. Over the last 20 of 200 more cycles the mean growth is 0.15 with that haste, and 0.093 without."}}, "rev-vdW-DF2, if every adsorbate crowds every other": {"50 to 75 °C": "no growth of Ru", "100 to 200 °C": "no growth of Ru, with solid C favoured", "225 to 375 °C": "no growth of Ru", "400 to 650 °C": "self-limited growth"}}, "one_simulated_cycle": {"about": "Cycle 3 of rev-vdW-DF2's simulation at 300 °C, on each nm². Only the largest amounts are given.", "doses": [{"dose": "Ru(Me-amd)2(CO)2", "gases_given_off_less_taken_up": {"HCN(g)": 24, "H2(g)": 22, "CO(g)": 8.1, "Ru(Me-amd)2(CO)2(g)": -4.1}, "left_after_its_purge": {"N*": 4.0, "CHC*": 2.7, "CH*": 2.4, "C2*": 2.2, "C*": 0.064}}, {"dose": "N2H4", "gases_given_off_less_taken_up": {"H2(g)": 30, "N2H4(g)": -16, "HCN(g)": 8.4, "N2(g)": 7.2, "NHNH(g)": 1.1, "NH3(g)": 0.024}, "left_after_its_purge": {"N*": 7.9, "CN*": 3.9}}]}, "simulated_window_up_to_400_°C": {"rev-vdW-DF2": "200 to 400 °C", "r²SCAN+rVV10": "225 to 400 °C", "optB88-vdW": "200 to 400 °C", "RPBE": "325 °C", "agreement": "All have one, and share 325 °C.", "rev-vdW-DF2, if every adsorbate crowds every other": "400 °C", "what the precursor's own deposition leaves of each window if its carbon can also become graphite with no barrier": {"rev-vdW-DF2": "200 °C", "r²SCAN+rVV10": "225 to 250 °C", "optB88-vdW": "none", "RPBE": "325 °C"}, "caveat": "Within rev-vdW-DF2's window, a long dose of the precursor by itself favours solid C. It might go on decomposing on that solid, which the model can't show, so a real window may end far lower.", "solids_within_a_cycle": "At 300 °C rev-vdW-DF2 favours solid C after Ru(Me-amd)2(CO)2, by 0.99 eV an atom. The model keeps such atoms on top, for another dose to remove, so a real film may be less pure, or that solid.", "self-limited growth, without the window's other conditions": {"rev-vdW-DF2": "150 to 400 °C", "r²SCAN+rVV10": "175 to 400 °C", "optB88-vdW": "175 to 400 °C", "RPBE": "325 °C"}}}